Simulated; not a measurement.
{"formula": "SrPu(BO3)2", "space_group": "R-3", "property": "Bader charges", "method": {"name": "r²SCAN+U (U = 1 eV on Pu), with Bader's analysis of the density", "program": "our DFT code", "known_error": "In our tests on over 100 crystals, our DFT code's and VASP's mean charges of an element differed by 0.01 e in the median, and by about 0.3 e at most, in perchlorates, where our DFT code's match a calculation with all the electrons."}, "notes": ["A Bader charge is not an oxidation state: in a salt it's usually smaller, and in an alloy it also counts how the atoms share the space.", "Our own script averages the atoms' charges, and gives any maximum of the density on a bond between two like atoms of a non-metal or metalloid to those atoms.", "The values leave out spin–orbit coupling.", "The remaining notes are on the crystal's structure and ground state.", "r²SCAN+U can choose the wrong magnetic order, or give one to a crystal that really has none."], "caution": "The crystal's structure or ground state is in some doubt; see the notes after the results.", "structure": {"cell": {"a": 5.09, "c": 17.736}, "sites": [["Sr", "3a", 0, 0, 0], ["Pu", "3b", 0, 0, 0.5], ["B", "6c", 0, 0, 0.2441], ["O", "18f", 0.0315, 0.2849, 0.2445]], "relaxed_in": "r²SCAN+U (U = 1 eV on Pu)", "starting_structure": "a calculated one from the Alexandria database"}, "values": {"mean_charges_e": {"Sr": 1.69, "Pu": 2.59, "B": 2.41, "O": -1.52}, "mean_basin_volumes_Å3": {"Sr": 17.2, "Pu": 16.2, "B": 1.7, "O": 16.0}}, "ground_state": {"method": "r²SCAN+U", "program": "our DFT code", "energy_above_hull_meV_per_atom": 51, "magnetic_order": "ferromagnetic", "kind_of_order_is_decided_in_this_method": false}, "notes_on_the_results": {"notes": ["The remaining notes are on the crystal's structure and ground state.", "The ground state's moments on plutonium are the spins alone, without the orbital moments that spin–orbit coupling brings. The real moments on plutonium, and their order, may be quite different, or they may vanish.", "The magnetic order is undecided, since the lowest states are too close to rank with confidence."]}, "run_times": {"this_property": ["Our DFT code, r²SCAN+U single point with Bader charges (10 atoms, 400 k-points, spin-polarised): 27 s on 16 vCPUs (Intel Xeon)."]}}